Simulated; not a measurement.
{"formula": "Ta4MoAs4", "space_group": "I4/m", "property": "plasma frequency and Fermi velocity", "method": {"name": "r²SCAN", "program": "The DFT code and BoltzTraP2 26.3.1", "known_error": "In our tests on 28 metals, its plasma frequencies missed the measured ones by 13% in the median and were mostly too high, most of all in the magnets Fe and FeSn, at 1.7 and 2.6 times the measured."}, "notes": ["BoltzTraP2 interpolated the bands from 180 irreducible k-points. The sums over the Fermi surface are at 300 K, without spin–orbit coupling. The plasma frequency is Drude's, unscreened. All electrons are taken to have one mean free path λ, which isn't calculated. Correlations that make electrons heavier are left out."], "structure": {"cell": {"a": 9.749, "c": 3.455}, "sites": [["Ta", "8h", 0.3074, 0.3737, 0], ["Mo", "2a", 0, 0, 0], ["As", "8h", 0.0542, 0.2829, 0]], "relaxed_in": "r²SCAN", "starting_structure": "a calculated one, made by putting other elements into a structure from the Materials Project or the Crystallography Open Database and relaxing it with the learned potential PET-OMat"}, "values": {"plasma_frequency_eV": 2.71, "rms_fermi_velocity_1e5_m_per_s": 4.15, "resistivity_times_mean_free_path_1e-16_ohm_m2": 30.2, "lowest_plasma_frequency_eV": 2.52, "highest_plasma_frequency_eV": 2.8, "resistivity_times_mean_free_path_along_best_axis_1e-16_ohm_m2": 28.7, "resistivity_times_mean_free_path_along_worst_axis_1e-16_ohm_m2": 33.5}, "ground_state": {"method": "r²SCAN", "program": "dft", "energy_above_hull_meV_per_atom": 0, "magnetic_order": "none"}, "notes_on_the_results": {"notes": ["The plasma frequency is 2.80 eV in the ab plane and 2.52 along c, with a root mean square of 2.71. On their own k-mesh, these sums have 0.30 states per eV and atom at the Fermi level.", "The resistivity times λ is 28.7 × 10⁻¹⁶ Ω m² in the ab plane and 33.5 along c, with a harmonic mean of 30.2."]}, "run_times": {"this_property": ["r²SCAN single point with band energies, 3 runs (9 atoms, 324 k-points): from 9 s (bands at 96 k-points) to 19 s (bands at 320 k-points) on 16 vCPUs (AMD EPYC), summing to 39 s.", "BoltzTraP2, band interpolation and Boltzmann transport, 2 runs (9 atoms, 3 bands): 3 s (96 irreducible k-points) and 3 s (180 irreducible k-points) on 4 vCPUs (Intel Xeon).", "Together these used 11 vCPU-minutes."]}}